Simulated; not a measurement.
{"formula": "Bi2CuIrO8", "space_group": "Cmmm", "property": "relaxed structure and formation energy", "method": {"name": "r²SCAN+U (U = 3 eV on Cu)", "program": "dft", "known_error": "On oxides, oxysalts and halides of mono- and divalent Cu in our tests, each left out of the fit of its elements' energies, it missed measured formation enthalpies by 0.02 eV per atom on average. Its competing phases and elements may have used any of our builds. Put on one zero, their energies agreed within 0.13 meV per atom in nine of ten, but about one magnetic run in fifty ended in another state."}, "notes": ["The values with spin–orbit coupling rest on a further run, with no atom moved and the spins started along c. All the others leave it out. In our tests on four compounds of Pb, formation energies lay 0.12 eV per atom below measured enthalpies on average without the coupling, and 0.03 below with it.", "The hull is built from a list of measured and predicted phases of these elements, in the same method. Most of those were relaxed by a learned potential and then loosely by DFT, which in a few left the potential's cell as it was.", "The energies of the metals with a U, and of O₂, F₂ and Cl₂, each have a shift that is fitted to measured formation enthalpies.", "The states at the Fermi level are averaged over about 0.1 eV.", "A label such as O1 counts that element's sites, in the structure's order.", "The formation energy is relative to rhombohedral Bi, Cu's fitted energy, fcc Ir and O₂'s fitted energy.", "Our list of phases has no other structure of this formula, so none was compared.", "The magnetic orders were compared without spin–orbit coupling, which is strong on Ir, and can change which is lowest.", "r²SCAN+U can choose the wrong magnetic order, or give one to a crystal that really has none."], "caution": "Some of these results are doubtful; see the notes after them.", "values": {"formation_energy_eV_per_atom": -0.937, "energy_above_hull_meV_per_atom": 68, "band_gap_eV": 0.0, "states_at_fermi_level_per_eV_per_atom": 0.18, "unenhanced_sommerfeld_coefficient_mJ_per_K2_per_mol_of_atoms": 0.41, "density_g_per_cm3": 8.96, "volume_Å3_per_atom": 12.39, "magnetic_order": "ferromagnetic", "kind_of_order_is_decided_in_this_method": false, "net_moment_μB_per_formula_unit": 2.11, "formation_energy_with_spin_orbit_eV_per_atom": -0.867, "band_gap_with_spin_orbit_eV": 0.0, "states_at_fermi_level_with_spin_orbit_per_eV_per_atom": 0.19, "dimensions_of_bonding": 3, "is_polar": false, "nearest_neighbours_Å": {"Ir–O": 1.91, "Cu–O": 1.93, "Bi–O": 2.13}, "neighbours": {"Bi": "6 O (2 at 2.13, 2 at 2.15 and 2 at 2.21 Å) [BiO₆ octahedron, angles 77 to 103°]", "Cu": "6 O (2 at 1.93 and 4 at 2.19 Å, the nearest two 180° apart)", "Ir": "6 O (2 at 1.91 and 4 at 1.98 Å) [IrO₆ octahedron, angles 75 to 105°]", "O1": "1 Cu at 1.93 Å and 2 Bi at 2.15 Å", "O2": "1 Ir at 1.91 Å and 2 Bi at 2.21 Å", "O3": "1 Ir at 1.98 Å, 1 Bi at 2.13 Å and 1 Cu at 2.19 Å"}, "shortest_distances_of_other_pairs_Å": {"Bi–Bi": 3.33, "Cu–Ir": 3.4, "Bi–Cu": 3.68, "Bi–Ir": 3.71}, "lowest_mixture_of_other_formulas": [{"formula": "BiO2", "space_group": "C2/c", "share_of_atoms": 0.5, "formation_energy_eV_per_atom": -1.199, "structure_is_from": "the Materials Project"}, {"formula": "CuIr2O6", "space_group": "P4_2/mnm", "share_of_atoms": 0.375, "formation_energy_eV_per_atom": -0.901, "structure_is_by_analogy": true}, {"formula": "CuO", "space_group": "C2/c", "share_of_atoms": 0.083, "formation_energy_eV_per_atom": -0.813, "structure_is_from": "the Materials Project"}, {"formula": "O2", "share_of_atoms": 0.042}], "energy_above_that_mixture_meV_per_atom": 68}, "structure": {"cell": {"a": 6.562, "b": 6.659, "c": 6.803}, "sites": [["Bi", "4k", 0, 0, 0.2449], ["Cu", "2b", 0.5, 0, 0], ["Ir", "2c", 0.5, 0, 0.5], ["O", "4g", 0.2065, 0, 0], ["O", "4h", 0.2087, 0, 0.5], ["O", "8n", 0, 0.3187, 0.2687]], "relaxed_in": "r²SCAN+U (U = 3 eV on Cu)", "before_relaxation": {"source": "a calculated one from the Alexandria database", "space_group": "P-1", "cell": {"a": 4.79, "b": 4.81, "c": 6.876, "alpha": 89.16, "beta": 88.99, "gamma": 87.89}, "sites": [["Bi", "2i", 0.4956, 0.4936, 0.7553], ["Cu", "1a", 0, 0, 0], ["Ir", "1b", 0, 0, 0.5], ["O", "2i", 0.1802, 0.1608, 0.7291], ["O", "2i", 0.1978, 0.171, 0.2781], ["O", "2i", 0.2727, 0.6963, 0.501], ["O", "2i", 0.2771, 0.7097, 0.9999]]}}, "notes_on_the_results": {"notes": ["DFT reaches this structure both by itself and after a learned potential has taken the relaxation's first steps. No distortion of lower symmetry was looked for, except any that an order of spins or orbitals brings, so the crystal may be unstable against one.", "The crystal's relaxation began in space group P-1 with 12 atoms in the primitive cell, and ended within 0.03 Å of the higher symmetry of space group Cmmm.", "Through its 6 O, Bi shares edges with 2 Bi, and corners with 4 Cu and 4 Ir. Through its 6 O, Cu shares edges with 2 Ir, and corners with 8 Bi. Through its 6 O, Ir shares edges with 2 Cu, and corners with 8 Bi.", "The magnetic order is undecided, since the lowest states are too close to rank with confidence.", "Occupations of the d shells' natural orbitals, out of 1 for each spin, with U = 3 eV on Cu: Cu, majority 1.00, 0.99 × 3, 0.97 and minority 1.00, 0.99 × 2, 0.98, 0.37.", "The electrons with a U may settle in several states, and this is the lowest that a search found in this cell.", "The crystal comes out as a metal with its U, which suits insulators: a U favours moments, and an order of charges or orbitals that would open a gap can be missed."]}, "run_times": {"relaxation_and_ground_state": ["The learned potential PET-MAD, first guess at the structure, which DFT may not use (12 atoms): 14 s on 4 vCPUs (Intel Xeon).", "r²SCAN+U single point, 11 runs (12 atoms): from 11 s (32 k-points, spin-polarised, light settings) to 42 s (256 k-points, spin-polarised, light settings) on 4 vCPUs (AMD EPYC), summing to 4.4 min.", "r²SCAN+U single point, 11 runs (spin-polarised): from 17 s (24 atoms, 96 k-points, light settings) to 50 s (48 atoms, 48 k-points, light settings) on 16 vCPUs (AMD EPYC), summing to 5.2 min.", "r²SCAN+U search for the lowest filling of the orbitals, 3 runs (12 atoms, spin-polarised, light settings): from 17 s (3×3×3 k-mesh) to 26 s (18 k-points) on 4 vCPUs (AMD EPYC), summing to 65 s.", "r²SCAN+U relaxation, 8 runs (spin-polarised): from 19 s (12 atoms, 96 k-points, 6 steps) to 3.3 min (48 atoms, 160 k-points, 2 steps) on 16 vCPUs (AMD EPYC), summing to 13 min.", "r²SCAN+U single point with band energies (12 atoms, 640 k-points, bands at 244 k-points, spin-polarised): 23 s on 16 vCPUs (AMD EPYC).", "r²SCAN+U single point with density of states (12 atoms, 108 k-points, 864-point k-mesh for the density of states, spin-polarised): 16 s on 16 vCPUs (AMD EPYC).", "r²SCAN+U+SOC single point with density of states (12 atoms, 108 k-points, 864-point k-mesh for the density of states): 35 s on 16 vCPUs (AMD EPYC).", "Together these used 5.5 vCPU-hours."]}}